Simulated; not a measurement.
{"formula": "Zr3N4", "space_group": "Pnma", "property": "surface energy and band edges", "of": {"face": "(0 0 1)", "termination": "N, with N at 0.11 Å, Zr at 0.85 Å and Zr at 1.09 Å beneath it as cut"}, "method": {"name": "r²SCAN on a slab, with HSE06 for the band edges that are marked so", "program": "dft", "known_error": "In our tests on ten faces, ionisation energies were on average 0.4 eV off in HSE06 and 0.8 in r²SCAN, and up to 1.1 and 1.7 too low (MgO), and seven faces' affinities 0.3 and 0.4 eV off on average, and up to 0.9 and 1.2; the surface energy is untested."}, "notes": ["The band edges are the crystal's own, and leave out the face's states in the gap.", "The cut breaks 18.7 Zr–N (2.19 to 2.22 Å) bonds per nm², for the two new faces together.", "The slab is bare and stoichiometric. A learned potential (PET-OMat) chose its cut and starting positions, from which r²SCAN relaxed it, with its middle held. A reconstruction may have been missed.", "The remaining notes are on the crystal's structure and ground state.", "The gap in r²SCAN is typically 20 to 30% too narrow, by our tests."], "caution": "Some of these results are doubtful; see the notes after them.", "values": {"surface_energy_J_per_m2": 2.13, "ionisation_energy_eV": 5.56, "electron_affinity_eV": 4.14, "ionisation_energy_hse06_eV": 5.97, "electron_affinity_hse06_eV": 3.99, "gap_at_face_eV": 1.03, "empty_surface_states_below_conduction_bottom_eV": 0.39, "tensile_surface_stress_averaged_over_directions_N_per_m": -0.9, "outer_atoms_move_out_from_slab_middle_A": {"N": -0.09}}, "structure": {"cell": {"a": 9.798, "b": 3.282, "c": 10.818}, "sites": [["Zr", "4c", 0.0691, 0.25, 0.1249], ["Zr", "4c", 0.1069, 0.25, 0.5936], ["Zr", "4c", 0.2308, 0.25, 0.8529], ["N", "4c", 0.0059, 0.25, 0.7745], ["N", "4c", 0.2625, 0.25, 0.2151], ["N", "4c", 0.3568, 0.25, 0.4818], ["N", "4c", 0.397, 0.25, 0.9723]], "relaxed_in": "r²SCAN", "starting_structure": "a calculated one from the Materials Project", "slab": {"atoms": 56, "thickness_A": 21.6, "surface_cell": {"a": 3.28, "b": 9.8, "gamma": 90.0}}}, "ground_state": {"method": "r²SCAN", "program": "dft", "energy_above_hull_meV_per_atom": 0, "magnetic_order": "none"}, "notes_on_the_results": {"notes": ["The surface stress isn't converged with thickness: a thinner slab gives -0.7 N/m."]}, "run_times": {"this_property": ["The learned potential PET-OMat, first guess at the structure, which DFT may not use (28 atoms): 11 s on 4 vCPUs (AMD EPYC).", "The learned potential PET-OMat, screening and relaxations of candidate slabs, 3 runs (at most 128 atoms): from 71 s (1 face) to 7.0 min (14 faces) on 16 vCPUs (Intel Xeon), summing to 10 min.", "r²SCAN relaxation in a fixed cell, 6 runs (cell with vacuum): from 64 s (28 atoms, 10 k-points, 7 steps) to 6.6 min (84 atoms, 10 k-points, 7 steps) on 16 vCPUs (AMD EPYC), summing to 21 min.", "r²SCAN single point, 13 runs: from 6 s (28 atoms, 108 k-points) to 18 min (168 atoms, 8 k-points, cell with vacuum) on 16 vCPUs (AMD EPYC), summing to 37 min.", "r²SCAN single point, 6 runs: from 10 s (28 atoms, 42 k-points) to 51 s (56 atoms, 8 k-points, cell with vacuum) on 4 vCPUs (AMD EPYC), summing to 2.3 min.", "r²SCAN single point (168 atoms, 36 k-points, cell with vacuum): 15 min on 32 vCPUs (AMD EPYC).", "r²SCAN single point with band energies, 3 runs (bands at 23 k-points, cell with vacuum): from 3.3 min (84 atoms, 18 k-points) to 5.3 min (84 atoms, 14 k-points) on 16 vCPUs, summing to 12 min.", "r²SCAN single point with band energies, 2 runs (28 atoms, bands at 1 k-point): 13 s (48 k-points) and 29 s (24 k-points) on 4 vCPUs (AMD EPYC).", "HSE06 single point with band energies (28 atoms, 48 k-points, bands at 1 k-point): 3.1 min on 16 vCPUs (Intel Xeon).", "HSE06 single point, 3 runs (cell with vacuum): from 3.3 min (28 atoms, 10 k-points) to 48 min (56 atoms, 10 k-points) on 16 vCPUs (AMD EPYC), summing to 67 min.", "Together these used 48 vCPU-hours.", "These runs were for 5 cuts of its faces together."]}}